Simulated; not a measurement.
{"series": "The ions of Ta(NMe2)ₙ, in the gas", "what_changes": "the number of NMe2 ligands, n", "about": "These values are gathered from the members' own records, and the series may have further members that aren't given here. A pair of members is compared in the methods that have both. The methods disagree on it if two put it in opposite orders, each by more than any stated margin, and it's otherwise too close to tell if one is within that margin. Signs are counted likewise. A percentage is null where the mean size is within the margin. Agreement between methods doesn't show that they're right.", "quantities": [{"quantity": "the vertical ionisation energy, in eV", "methods_and_checks": ["Single points in PySCF, in a triple-zeta basis with diffuse functions (quadruple zeta for CCSD(T)), on ωB97X-D3(BJ) structures, with a shared spin–orbit shift and, unless the value is vertical, zero-point energy. A member may never have been made. The check that follows covers only the members that are marked as within it. On 24 measured vertical ionisation energies of transition metals' compounds (d⁰ and d¹⁰ halides and oxides, metallocenes and two carbonyls), ωB97M-V is off by a mean of 0.22 eV (2.3%), which passes the limit of 5% that was set beforehand, as do its trends."], "members": [{"member": "Ta(NMe2)", "note": "The lowest state of Ta(NMe2)⁺ at the neutral's structure differs from the neutral's by more than one electron's orbital, so a spectrum's first strong band may be another's. In the reference determinant of B2GP-PLYP-D3(BJ), Ta(NMe2) is a mixture of spins (⟨S²⟩ is 2.19, against 2.00 for a pure triplet), which makes B2GP-PLYP-D3(BJ) less sure.", "ωB97M-V": 6.73, "PBE0-D3(BJ)": 6.43, "r²SCAN-D4": 6.45, "B2GP-PLYP-D3(BJ)": 6.56, "CCSD(T)": 6.69}, {"member": "Ta(NMe2)2", "ωB97M-V": 5.95, "PBE0-D3(BJ)": 5.63, "r²SCAN-D4": 5.47, "B2GP-PLYP-D3(BJ)": 5.78, "CCSD(T)": 5.91}, {"member": "Ta(NMe2)3", "ωB97M-V": 5.08, "PBE0-D3(BJ)": 4.87, "r²SCAN-D4": 4.8, "B2GP-PLYP-D3(BJ)": 4.96}, {"member": "Ta(NMe2)4", "ωB97M-V": 5.15, "PBE0-D3(BJ)": 5.04, "r²SCAN-D4": 4.93, "B2GP-PLYP-D3(BJ)": 4.86}, {"member": "Ta(NMe2)5", "ωB97M-V": 7.14, "PBE0-D3(BJ)": 6.69, "r²SCAN-D4": 6.39, "B2GP-PLYP-D3(BJ)": 7.03}], "agreement": {"margin": 0.05, "all methods": {"on_each_member's_sign": {"agree": 5, "disagree": 0}, "on_each_pair's_order": {"agree": 8, "disagree": 2}}, "PBE0-D3(BJ) against ωB97M-V": {"on_each_member's_sign": {"agree": 5, "disagree": 0}, "on_each_pair's_order": {"agree": 10, "disagree": 0}, "mean_difference": -0.278, "mean_absolute_difference_as_percent_of_the_mean_size": 4.6, "mean_absolute_difference_in_changes_between_members_as_percent_of_their_mean_size": 13.9}, "r²SCAN-D4 against ωB97M-V": {"on_each_member's_sign": {"agree": 5, "disagree": 0}, "on_each_pair's_order": {"agree": 9, "disagree": 1}, "mean_difference": -0.402, "mean_absolute_difference_as_percent_of_the_mean_size": 6.7, "mean_absolute_difference_in_changes_between_members_as_percent_of_their_mean_size": 22.1}, "B2GP-PLYP-D3(BJ) against ωB97M-V": {"on_each_member's_sign": {"agree": 5, "disagree": 0}, "on_each_pair's_order": {"agree": 9, "disagree": 1}, "mean_difference": -0.172, "mean_absolute_difference_as_percent_of_the_mean_size": 2.9, "mean_absolute_difference_in_changes_between_members_as_percent_of_their_mean_size": 7.2}, "CCSD(T) against ωB97M-V": {"on_each_member's_sign": {"agree": 2, "disagree": 0}, "on_each_pair's_order": {"agree": 1, "disagree": 0}, "mean_difference": -0.04, "mean_absolute_difference_as_percent_of_the_mean_size": 0.6, "mean_absolute_difference_in_changes_between_members_as_percent_of_their_mean_size": 0.0}}}, {"quantity": "the adiabatic ionisation energy, in eV", "methods_and_checks": ["Single points in PySCF, in a triple-zeta basis with diffuse functions (quadruple zeta for CCSD(T)), on ωB97X-D3(BJ) structures, with a shared spin–orbit shift and, unless the value is vertical, zero-point energy. A member may never have been made. Each ion has the lowest form that any start reached. Other isomers weren't searched for, and may lie lower. The check that follows covers only the members that are marked as within it. On 23 measured adiabatic ionisation energies of transition metals' compounds (small oxides, carbonyls, Cp compounds and three monofluorides), ωB97M-V is off by a mean of 0.22 eV (2.9%), which passes the limit of 5% that was set beforehand, as do its trends."], "members": [{"member": "Ta(NMe2)", "note": "In the reference determinant of B2GP-PLYP-D3(BJ), Ta(NMe2) is a mixture of spins (⟨S²⟩ is 2.19, against 2.00 for a pure triplet), which makes B2GP-PLYP-D3(BJ) less sure. The doublet of Ta(NMe2)⁺ lies too close to its quartet to be sure of its spin.", "ωB97M-V": 6.66, "PBE0-D3(BJ)": 6.35, "r²SCAN-D4": 6.37, "B2GP-PLYP-D3(BJ)": 6.51, "CCSD(T)": 6.64}, {"member": "Ta(NMe2)2", "note": "The methods disagree on the spin of Ta(NMe2)2⁺: the triplet is lower in PBE0-D3(BJ) and r²SCAN-D4, by up to 0.04 eV. The relaxed Ta(NMe2)2⁺ is taken as the singlet in every method. In ωB97M-V, Ta(NMe2)2⁺ is a mixture of spins (⟨S²⟩ is 0.69, against 0.00 for a pure singlet), and no energy is corrected for that.", "ωB97M-V": 5.77, "PBE0-D3(BJ)": 5.59, "r²SCAN-D4": 5.45, "B2GP-PLYP-D3(BJ)": 5.71, "CCSD(T)": 5.81}, {"member": "Ta(NMe2)3", "ωB97M-V": 4.99, "PBE0-D3(BJ)": 4.81, "r²SCAN-D4": 4.74, "B2GP-PLYP-D3(BJ)": 4.88}, {"member": "Ta(NMe2)4", "ωB97M-V": 4.42, "PBE0-D3(BJ)": 4.3, "r²SCAN-D4": 4.18, "B2GP-PLYP-D3(BJ)": 4.14}, {"member": "Ta(NMe2)5", "ωB97M-V": 6.26, "PBE0-D3(BJ)": 6.03, "r²SCAN-D4": 5.96, "B2GP-PLYP-D3(BJ)": 6.17}], "agreement": {"margin": 0.05, "all methods": {"on_each_member's_sign": {"agree": 5, "disagree": 0}, "on_each_pair's_order": {"agree": 10, "disagree": 0}}, "PBE0-D3(BJ) against ωB97M-V": {"on_each_member's_sign": {"agree": 5, "disagree": 0}, "on_each_pair's_order": {"agree": 10, "disagree": 0}, "mean_difference": -0.204, "mean_absolute_difference_as_percent_of_the_mean_size": 3.6, "mean_absolute_difference_in_changes_between_members_as_percent_of_their_mean_size": 7.5}, "r²SCAN-D4 against ωB97M-V": {"on_each_member's_sign": {"agree": 5, "disagree": 0}, "on_each_pair's_order": {"agree": 10, "disagree": 0}, "mean_difference": -0.28, "mean_absolute_difference_as_percent_of_the_mean_size": 5.0, "mean_absolute_difference_in_changes_between_members_as_percent_of_their_mean_size": 3.7}, "B2GP-PLYP-D3(BJ) against ωB97M-V": {"on_each_member's_sign": {"agree": 5, "disagree": 0}, "on_each_pair's_order": {"agree": 10, "disagree": 0}, "mean_difference": -0.138, "mean_absolute_difference_as_percent_of_the_mean_size": 2.5, "mean_absolute_difference_in_changes_between_members_as_percent_of_their_mean_size": 8.7}, "CCSD(T) against ωB97M-V": {"on_each_member's_sign": {"agree": 2, "disagree": 0}, "on_each_pair's_order": {"agree": 1, "disagree": 0}, "mean_difference": 0.01, "mean_absolute_difference_as_percent_of_the_mean_size": 0.5, "mean_absolute_difference_in_changes_between_members_as_percent_of_their_mean_size": 6.7}}}, {"quantity": "the adiabatic electron affinity, in eV", "methods_and_checks": ["Single points in PySCF, in a triple-zeta basis with diffuse functions (quadruple zeta for CCSD(T)), on ωB97X-D3(BJ) structures, with a shared spin–orbit shift and, unless the value is vertical, zero-point energy. A member may never have been made. Each ion has the lowest form that any start reached. Other isomers weren't searched for, and may lie lower. The check that follows covers only the members that are marked as within it. On 36 measured adiabatic electron affinities of transition metals' compounds (mostly oxides and carbonyls, with only two halides), ωB97M-V is off by a mean of 0.20 eV (9.8%), which passes the limit of 12% that was set beforehand, as do its trends."], "members": [{"member": "Ta(NMe2)", "note": "In the reference determinant of B2GP-PLYP-D3(BJ), Ta(NMe2) is a mixture of spins (⟨S²⟩ is 2.19, against 2.00 for a pure triplet), which makes B2GP-PLYP-D3(BJ) less sure.", "ωB97M-V": 0.16, "PBE0-D3(BJ)": 0.27, "r²SCAN-D4": 0.21, "B2GP-PLYP-D3(BJ)": 0.08, "CCSD(T)": 0.26}, {"member": "Ta(NMe2)2", "note": "In the reference determinant of B2GP-PLYP-D3(BJ), Ta(NMe2)2⁻ is a mixture of spins (⟨S²⟩ is 2.29, against 2.00 for a pure triplet), which makes B2GP-PLYP-D3(BJ) less sure.", "ωB97M-V": 0.1, "PBE0-D3(BJ)": 0.13, "r²SCAN-D4": 0.16, "B2GP-PLYP-D3(BJ)": -0.05, "CCSD(T)": 0.13}, {"member": "Ta(NMe2)3", "note": "In ωB97M-V the anion lies above the neutral and a free electron, so it's at best metastable. In the reference determinant of B2GP-PLYP-D3(BJ), Ta(NMe2)3⁻ is a mixture of spins (⟨S²⟩ is 1.46, against 0.75 for a pure doublet), which makes B2GP-PLYP-D3(BJ) less sure. In B2GP-PLYP-D3(BJ), Ta(NMe2)3⁻ slid away from the electronic state that it started in.", "ωB97M-V": -0.15, "PBE0-D3(BJ)": -0.05, "r²SCAN-D4": -0.02, "B2GP-PLYP-D3(BJ)": -0.43}, {"member": "Ta(NMe2)4", "note": "In ωB97M-V the anion lies above the neutral and a free electron, so it's at best metastable.", "ωB97M-V": -0.28, "PBE0-D3(BJ)": -0.5, "r²SCAN-D4": -0.31, "B2GP-PLYP-D3(BJ)": -0.32}, {"member": "Ta(NMe2)5", "note": "In ωB97M-V the anion lies above the neutral and a free electron, so it's at best metastable.", "ωB97M-V": -0.06, "PBE0-D3(BJ)": -0.21, "r²SCAN-D4": -0.26, "B2GP-PLYP-D3(BJ)": -0.37}], "agreement": {"margin": 0.05, "all methods": {"on_each_member's_sign": {"agree": 3, "disagree": 0, "too_close_to_tell": 2}, "on_each_pair's_order": {"agree": 6, "disagree": 2, "too_close_to_tell": 2}}, "PBE0-D3(BJ) against ωB97M-V": {"on_each_member's_sign": {"agree": 4, "disagree": 0, "too_close_to_tell": 1}, "on_each_pair's_order": {"agree": 9, "disagree": 1}, "mean_difference": -0.026, "mean_absolute_difference_as_percent_of_the_mean_size": 81.3, "mean_absolute_difference_in_changes_between_members_as_percent_of_their_mean_size": 80.5}, "r²SCAN-D4 against ωB97M-V": {"on_each_member's_sign": {"agree": 4, "disagree": 0, "too_close_to_tell": 1}, "on_each_pair's_order": {"agree": 7, "disagree": 1, "too_close_to_tell": 2}, "mean_difference": 0.002, "mean_absolute_difference_as_percent_of_the_mean_size": 62.7, "mean_absolute_difference_in_changes_between_members_as_percent_of_their_mean_size": 66.4}, "B2GP-PLYP-D3(BJ) against ωB97M-V": {"on_each_member's_sign": {"agree": 4, "disagree": 0, "too_close_to_tell": 1}, "on_each_pair's_order": {"agree": 8, "disagree": 1, "too_close_to_tell": 1}, "mean_difference": -0.172, "mean_absolute_difference_as_percent_of_the_mean_size": 114.7, "mean_absolute_difference_in_changes_between_members_as_percent_of_their_mean_size": 65.5}, "CCSD(T) against ωB97M-V": {"on_each_member's_sign": {"agree": 2, "disagree": 0}, "on_each_pair's_order": {"agree": 1, "disagree": 0}, "mean_difference": 0.065, "mean_absolute_difference_as_percent_of_the_mean_size": 50.0, "mean_absolute_difference_in_changes_between_members_as_percent_of_their_mean_size": 116.7}}}, {"quantity": "the peak of the total cross section for ionisation by electrons, in Å²", "methods_and_checks": ["The binary-encounter-Bethe (BEB) model, on PySCF's Hartree–Fock orbitals with its threshold moved to DFT's ionisation energy, or on G₀W₀'s levels from ωB97X-D3(BJ). Both have core potentials beyond Ne. On 1 measured peak cross section of a transition metal's compound, BEB on Hartree–Fock's levels is off by 0.30 Å² (2.0%), but that is too few to judge."], "members": [{"member": "Ta(NMe2)", "note": "In the reference determinant of B2GP-PLYP-D3(BJ), Ta(NMe2) is a mixture of spins (⟨S²⟩ is 2.19, against 2.00 for a pure triplet), which makes B2GP-PLYP-D3(BJ) less sure.", "BEB on Hartree–Fock's levels": 14.1, "BEB on G₀W₀'s levels": 16.4}, {"member": "Ta(NMe2)2", "BEB on Hartree–Fock's levels": 21.4, "BEB on G₀W₀'s levels": 25.1}, {"member": "Ta(NMe2)3", "BEB on Hartree–Fock's levels": 29.7, "BEB on G₀W₀'s levels": 34.1}, {"member": "Ta(NMe2)4", "BEB on Hartree–Fock's levels": 36.3, "BEB on G₀W₀'s levels": 42.6}, {"member": "Ta(NMe2)5", "BEB on Hartree–Fock's levels": 43.4, "BEB on G₀W₀'s levels": 51.2}], "agreement": {"BEB on G₀W₀'s levels against BEB on Hartree–Fock's levels": {"on_each_member's_sign": {"agree": 5, "disagree": 0}, "on_each_pair's_order": {"agree": 10, "disagree": 0}, "mean_difference": 4.9, "mean_absolute_difference_as_percent_of_the_mean_size": 16.9, "mean_absolute_difference_in_changes_between_members_as_percent_of_their_mean_size": 18.5}}}, {"quantity": "the mean static electronic polarisability, in Å³", "methods_and_checks": ["ωB97M-V without its VV10 term, in PySCF, with all electrons in x2c-TZVPPall and diffuse functions. The polarisability is the electronic part alone, from the dipole in small static fields. The check that follows covers only the members that are marked as within it. On 16 measured polarisabilities (of hydrides, halides, three metallocenes and OsO4), ωB97M-V is off by a mean of 0.31 Å³ (3.6%), which passes the limit of 6% that was set beforehand, as do its trends."], "members": [{"member": "Ta(NMe2)", "note": "In the reference determinant of B2GP-PLYP-D3(BJ), Ta(NMe2) is a mixture of spins (⟨S²⟩ is 2.19, against 2.00 for a pure triplet), which makes B2GP-PLYP-D3(BJ) less sure.", "ωB97M-V": 17.4}, {"member": "Ta(NMe2)2", "ωB97M-V": 21.1}, {"member": "Ta(NMe2)3", "ωB97M-V": 25.3}, {"member": "Ta(NMe2)4", "ωB97M-V": 28.0}, {"member": "Ta(NMe2)5", "ωB97M-V": 33.5}]}]}